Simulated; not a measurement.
{"subject": "Diffusion of one N adatom on Re(0001)", "series": ["Adatoms on Re(0001), in which the adatom changes", "N adatoms on metals' close-packed faces, in which the substrate's metal changes"], "substrate": "The cell has Re₆₄ and one adatom, in 11.01 × 11.01 Å at 60°, and is 22.2 Å high. It was cut from the hcp crystal (a = 2.752 Å in r²SCAN+rVV10, and r²SCAN+rVV10's c/a of 1.618), with close-packed rows along x, and its lowest 32 atoms are held. The clean slab was relaxed in each semilocal method, also from one random shake, which found nothing lower by over 0.02 eV. No other reconstruction was tried, whatever the real face does.", "method": {"r²SCAN+rVV10": "Plane-wave PAW in the DFT code, with a cutoff of 510 eV (the middle of a smooth one), 3 × 3 k-points centred on Γ, Gaussian smearing of 0.15 eV extrapolated to zero, and a dipole correction. Sites and saddles were run without spin, unless a test of each found a lower magnetic state. Each site and saddle is converged to 0.03 eV/Å on DFT's own forces, and each saddle's DFT curvature along its path is negative or nearly zero, unless a doubt says otherwise. Forces had an SCF tolerance of 1e-6 eV an atom, which is looser than the default. Each energy had the default, and the program's search for lower electronic states.", "PBEsol": "Converged in the same way at its own lattice constant (-0.0%), with a cutoff of 510 eV. Its points began at r²SCAN+rVV10's, and it had no search of its own for other sites or paths.", "RPBE": "Converged in the same way at its own lattice constant (+1.2%), with a cutoff of 510 eV. Its points began at r²SCAN+rVV10's, and it had no search of its own for other sites or paths.", "search": "The learned potential PET-MAD-S v1.6.0, corrected to this case's 17 r²SCAN+rVV10 points, proposed the structures. From 6 unlike places it found 3 sites and traced 2 paths between sites. Exchange with the surface's atoms isn't covered. Every energy here is DFT's, but which sites a saddle joins, and the stability of each point in other directions, rest on that corrected potential.", "left_out": "The energies have no zero-point or thermal part, and no spin–orbit coupling. The cell is neutral, and the surface has no defects but those named."}, "known_errors": ["Against 87 measured barriers on flat faces, mostly of metals, r²SCAN+rVV10's median error is 26% (0.08 eV), more often too high than too low, which misses our mark of 20%. Between cases that share an adatom or a substrate and differ by over 0.1 eV, it has the right order in 169 of 186 pairs, with a mean error of 47% of the mean difference. The measurements have errors too, and those of different laboratories sometimes differ severalfold. On the 67 that all three have, the median errors are 25% in r²SCAN+rVV10, 26% in PBEsol and 19% in RPBE.", "Against 26 measured adsorption energies of metal atoms, nearly all on metals, r²SCAN+rVV10's median error is 26% (0.53 eV; always guessing the measured median gives 15%), and it binds too strongly in 21. That misses our mark of 10%.", "A harder search from other starts, begun on another potential, was made for 24 random cases of this sort. It changed none of 31 barriers by over 0.03 eV, and 2 more had a value in only one of the searches. Rearranged structures are only met by chance, and it met one over 0.1 eV below the usual search's lowest in 1 of those cases. In one its lowest site was 1.6 eV (20%) higher.", "In 15 random cases on flat metals, two more layers with a finer k-mesh and more vacuum changed barriers by a mean of 0.01 eV (2% of their mean size) and at most 0.03 eV, and adsorption energies by a mean of 0.04 eV (1% or less of their mean size) and at most 0.14 eV. In 1 case the larger cell gave no barrier. In one more the two cells' lowest sites were unlike structures, 2.8 eV apart.", "In 11 random cases on flat metals, a wider cell changed barriers by a mean of 0.01 eV (3% of their mean size) and at most 0.07 eV, and adsorption energies by a mean of 0.04 eV (1% of their mean size) and at most 0.11 eV. In one more the two cells' lowest sites were unlike structures, 1.1 eV apart."], "meanings": "An adsorption energy is from the clean slab and the free atom, and is negative where the atom binds. A barrier for hopping is the highest saddle on the lowest route that was found from the adatom's lowest site to a copy of it, less that site's energy. A structure counts as rearranged, and not as a site, if an atom of the slab has left its place, or if the adatom lies over 2 Å below where it would touch the slab from above (by covalent radii).", "energies_eV": {"barrier for hopping, in the easiest direction": {"r²SCAN+rVV10": 0.581, "PBEsol": 0.629, "RPBE": 0.548}, "adsorption energy": {"r²SCAN+rVV10": -6.51, "PBEsol": -7.179, "RPBE": -6.247}}, "agreement_between_methods": ["The barrier for hopping spans 0.081 eV among these 3 methods, or 14% of their mean size.", "The adsorption energy spans 0.932 eV among these 3 methods, or 14% of their mean size.", "They agree on the sign of each energy that more than one of them gives."], "rates_per_second": {"about": "At 25, 100, 250 and 400 °C, for crossing one copy of that saddle from the site that its barrier counts from, by transition-state theory with no tunnelling or recrossing. Every method takes r²SCAN+rVV10's prefactors, which treat the adatom alone, on a held slab, as a quantum harmonic oscillator. The prefactors haven't been checked against measurements, and an error of 0.1 eV in a barrier changes a rate 49-fold at 25 °C and 5.6-fold at 400 °C.", "hopping, in the easiest direction": {"prefactor": "1.0e13, 1.0e13, 1.0e13, 1.0e13 (from vibrations of 13.9, 13.9 and 18.3 THz at the site, and 18.6 and 19.0 THz across the saddle)", "r²SCAN+rVV10": "1.5e3, 1.4e5, 2.5e7, 4.5e8", "PBEsol": "2.4e2, 3.2e4, 8.7e6, 2.0e8", "RPBE": "5.6e3, 4.0e5, 5.3e7, 7.9e8", "fastest_over_slowest": "23, 12, 6, 4"}}, "routes_in_r²SCAN+rVV10": {"barrier for hopping, in the easiest direction": "Routes of this height span the whole plane. On the corrected potential one of them has 2 moves, of 1.6 and 1.6 Å, and advances by (-2.8, 0.0) Å."}, "sites_and_saddles_in_r²SCAN+rVV10": {"lowest site": {"place": "an hcp hollow (above an atom of the second layer)", "nearest_neighbours_A": "3 Re at 1.95", "height_over_the_clean_slab's_outermost_atom_A": 1.13, "most_displaced_atom_of_the_slab": "Re, by 0.09 Å", "adatom's_Bader_charge_e": -1.17, "adatom's_Hirshfeld_moment_muB": 0.0, "change_in_the_work_function_eV": 0.03, "atoms_around_the_adatom_A": "N 0.00 0.00 0.00; Re -1.42 -0.82 -1.06; Re 0.00 1.64 -1.06; Re 1.42 -0.82 -1.06; Re 0.00 0.00 -3.16; Re -2.78 1.60 -1.15; Re 0.00 -3.21 -1.15; Re 2.78 1.60 -1.15"}, "saddle of the hop": {"energy_over_the_lowest_site_eV": 0.581, "place": "a bridge", "nearest_neighbours_A": "2 Re at 1.88", "height_over_the_clean_slab's_outermost_atom_A": 1.21, "most_displaced_atom_of_the_slab": "Re, by 0.16 Å", "adatom's_Bader_charge_e": -1.12, "adatom's_Hirshfeld_moment_muB": 0.0, "change_in_the_work_function_eV": 0.0, "adatom's_rough_share_of_the_motion_along_the_path": 0.94, "atoms_around_the_adatom_A": "N 0.00 0.00 0.00; Re 1.50 0.08 -1.12; Re -1.50 0.08 -1.12; Re 0.00 -2.31 -1.16; Re 0.00 2.50 -1.20; Re 0.00 0.90 -3.25; Re 2.77 -2.30 -1.22; Re -2.77 -2.30 -1.22; Re -1.38 -1.49 -3.27; Re 1.38 -1.49 -3.27; Re 2.76 2.48 -1.22; Re -2.76 2.48 -1.22"}, "other site 1": {"energy_over_the_lowest_site_eV": 0.195, "place": "an fcc hollow (above no atom of the second layer)", "nearest_neighbours_A": "3 Re at 1.95", "height_over_the_clean_slab's_outermost_atom_A": 1.17, "most_displaced_atom_of_the_slab": "Re, by 0.14 Å", "adatom's_Bader_charge_e": -1.18, "adatom's_Hirshfeld_moment_muB": 0.0, "change_in_the_work_function_eV": -0.05, "atoms_around_the_adatom_A": "N 0.00 0.00 0.00; Re -1.43 0.82 -1.05; Re 1.43 0.82 -1.05; Re 0.00 -1.65 -1.05; Re 0.00 3.20 -1.20; Re -2.77 -1.60 -1.20; Re 2.78 -1.60 -1.20; Re 0.00 1.59 -3.21; Re 1.38 -0.80 -3.21; Re -1.38 -0.80 -3.21"}}, "clean_surface": {"work_function_eV": {"r²SCAN+rVV10": 5.11, "PBEsol": 5.07, "RPBE": 4.8}, "top_layer's_d_band_centre_from_the_Fermi_level_eV": {"r²SCAN+rVV10": {"Re": -0.39}}}, "free_atom": {"moment_muB": {"r²SCAN+rVV10": 3.0, "PBEsol": 3.0, "RPBE": 3.0}}, "run_times": ["r²SCAN+rVV10 relaxation of a bulk metal in the DFT code (2 atoms): 15 s on 8 vCPUs (AMD EPYC).", "r²SCAN+rVV10 relaxation of a clean slab (64 atoms): 492 s on 16 vCPUs (AMD EPYC).", "search for sites and paths on the learned potential PET-MAD-S v1.6.0 (65 atoms): 73 s on 8 vCPUs (Intel Xeon).", "r²SCAN+rVV10 single points that steer the search in the DFT code (65 atoms): 16 s on one H100.", "search for sites and paths on the learned potential PET-MAD-S v1.6.0, corrected to the DFT points so far, 2 runs (65 atoms): 105 to 154 s each on 8 vCPUs (AMD EPYC).", "r²SCAN+rVV10 points that settle a minimum, and its search for lower states, in the DFT code, 2 runs (65 atoms): 43 to 52 s each on one H100.", "r²SCAN+rVV10 points that settle a saddle, and its search for lower states, in the DFT code (65 atoms): 57 s on one H100.", "r²SCAN+rVV10 single point of a clean slab, with the search for lower states, in the DFT code (64 atoms): 801 s on 16 vCPUs (Intel Xeon 6975P-C).", "r²SCAN+rVV10 states of a free atom in the DFT code (1 atoms): 41 s on 8 vCPUs (AMD EPYC).", "r²SCAN+rVV10 single points for the adatom's vibrations in the DFT code, 2 runs (65 atoms): 20 to 25 s each on one H100.", "PBEsol relaxation of a bulk metal in the DFT code (2 atoms): 9 s on 8 vCPUs (AMD EPYC).", "PBEsol relaxation of a clean slab, 2 runs (64 atoms): 19 to 189 s each on 16 vCPUs (AMD EPYC).", "PBEsol single point of a clean slab, with the search for lower states, in the DFT code (64 atoms): 19 s on one H100.", "PBEsol states of a free atom in the DFT code (1 atoms): 15 s on 8 vCPUs (AMD EPYC).", "PBEsol points that settle a minimum, and its search for lower states, in the DFT code, 2 runs (65 atoms): 31 to 42 s each on one H100.", "PBEsol points that settle a saddle, and its search for lower states, in the DFT code (65 atoms): 31 s on one H100.", "RPBE relaxation of a bulk metal in the DFT code (2 atoms): 8 s on 8 vCPUs (AMD EPYC).", "RPBE relaxation of a clean slab, 2 runs (64 atoms): 14 to 177 s each on 16 vCPUs (AMD EPYC).", "RPBE single point of a clean slab, with the search for lower states, in the DFT code (64 atoms): 19 s on one H100.", "RPBE states of a free atom in the DFT code (1 atoms): 16 s on 8 vCPUs (AMD EPYC).", "RPBE points that settle a minimum, and its search for lower states, in the DFT code, 2 runs (65 atoms): 29 to 42 s each on one H100.", "RPBE points that settle a saddle, and its search for lower states, in the DFT code (65 atoms): 35 s on one H100."]}